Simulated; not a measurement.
{"formula": "Rb2SmErS4", "space_group": "P2/m", "property": "relaxed structure and formation energy", "method": {"name": "r²SCAN+rVV10", "program": "our DFT code"}, "notes": ["A learned potential took the relaxation's first steps, and DFT finished it. No distortion of lower symmetry was looked for, except any that an order of spins or orbitals brings, so the crystal may be unstable against one.", "The hull is built from a list of measured and predicted phases of these elements, in the same method. Most of those were relaxed by a learned potential and then loosely by DFT, which in a few left the potential's cell as it was.", "A label such as Rb1 counts that element's sites, in the structure's order.", "The formation energy is relative to bcc Rb, rhombohedral Sm, hcp Er (taken without spin, though weak 5d moments would lower that metal by about 20 meV per atom in r²SCAN with 4f frozen) and orthorhombic S₈.", "Our list of phases has no other structure of this formula, so none was compared.", "Sm and Er are calculated as trivalent, with their 4f electrons held in the core, so those moments and levels are left out. Their PAW files are pslibrary's, regenerated with an added f projector that was set by agreement with VASP.", "Holding 4f in the core leaves false steps in formation energy from one lanthanide to the next. The energy above the hull mostly cancels these steps. A frozen 4f shell overstates the lanthanides' contraction. In our r²SCAN tests against measured cells, insulators' volumes were typically 2% too large with Pr or Nd and 1 to 2% too small with Dy to Tm, against 0.5% too large with Y, La or Lu. Sm's empty 4f level may really lie below the conduction band, and narrow the gap.", "The gap in r²SCAN+rVV10 is usually too narrow, unless a real 4f level lies inside it."], "values": {"formation_energy_eV_per_atom": -2.164, "energy_above_hull_meV_per_atom": 4, "band_gap_eV": 2.56, "gap_is_direct": true, "least_direct_gap_eV": 2.56, "density_g_per_cm3": 4.7, "volume_Å3_per_atom": 27.24, "magnetic_order_without_4f_moments": "none", "dimensions_of_bonding": 3, "is_polar": false, "nearest_neighbours_Å": {"Er–S": 2.74, "Sm–S": 2.8, "Rb–S": 3.28}, "neighbours": {"Rb1": "6 S at 3.33 Å [RbS₆ octahedron, angles 75 to 105°]", "Rb2": "6 S at 3.28 Å [RbS₆ octahedron, angles 75 to 105°]", "Sm": "6 S (4 at 2.80 and 2 at 2.81 Å) [SmS₆ octahedron, angles 85 to 95°]", "Er": "6 S (2 at 2.74 and 4 at 2.75 Å) [ErS₆ octahedron, angles 85 to 95°]", "S1": "1 Er at 2.74 Å, 2 Sm at 2.80 Å and 3 Rb (2 at 3.28 and 1 at 3.33 Å)", "S2": "2 Er at 2.75 Å, 1 Sm at 2.81 Å and 3 Rb (1 at 3.28 and 2 at 3.33 Å)"}, "lowest_mixture_of_other_formulas": [{"formula": "RbErS2", "space_group": "R-3m", "share_of_atoms": 0.5, "formation_energy_eV_per_atom": -2.182, "structure_is_from": "the Materials Project"}, {"formula": "RbSmS2", "space_group": "R-3m", "share_of_atoms": 0.5, "formation_energy_eV_per_atom": -2.156, "structure_is_from": "the Materials Project"}], "energy_above_that_mixture_meV_per_atom": 4}, "structure": {"cell": {"a": 7.043, "b": 4.064, "c": 7.968, "beta": 107.12}, "sites": [["Rb", "1a", 0, 0, 0], ["Rb", "1e", 0.5, 0.5, 0], ["Sm", "1f", 0, 0.5, 0.5], ["Er", "1g", 0.5, 0, 0.5], ["S", "2m", 0.2392, 0, 0.6962], ["S", "2n", 0.2757, 0.5, 0.3067]], "relaxed_in": "r²SCAN+rVV10", "before_relaxation": {"source": "a calculated one from the Alexandria database", "space_group": "P2/m", "cell": {"a": 7.118, "b": 4.108, "c": 8.054, "beta": 107.1}, "sites": [["Rb", "1a", 0, 0, 0], ["Rb", "1e", 0.5, 0.5, 0], ["Sm", "1f", 0, 0.5, 0.5], ["Er", "1g", 0.5, 0, 0.5], ["S", "2m", 0.238, 0, 0.6941], ["S", "2n", 0.2761, 0.5, 0.3086]]}}, "notes_on_the_results": {"notes": ["Through its 6 S, Sm shares edges with 2 Sm and 4 Er. Through its 6 S, Er shares edges with 4 Sm and 2 Er. That count leaves out Rb.", "No moments survive from a start with parallel spins.", "The band gap is direct, at Γ."], "on_the_method": {"known_error": "On compounds with a large volume per atom in our tests, it missed measured formation enthalpies by 0.06 eV per atom and volumes by 1.7% on average. Its competing phases and elements may have used any of our builds. Put on one zero, their energies agreed within 0.13 meV per atom in nine of ten, but about one magnetic run in fifty ended in another state."}}, "run_times": {"relaxation_and_ground_state": ["The learned potential PET-OMat, first guess at the structure, which DFT may not use (8 atoms): 10 s on 4 vCPUs (AMD EPYC).", "Our DFT code, r²SCAN+rVV10 single point, 2 runs (8 atoms): 12 s (48 k-points, spin-polarised) and 24 s (168 k-points) on 4 vCPUs (Intel Xeon).", "Our DFT code, r²SCAN+rVV10 relaxation (8 atoms, 48 k-points, 5 steps): 19 s on 4 vCPUs (Intel Xeon).", "Our DFT code, r²SCAN+rVV10 single point with band energies (8 atoms, 48 k-points, bands at 98 k-points): 6 s on 16 vCPUs (Intel Xeon).", "Our DFT code, r²SCAN+rVV10 single point with band energies (8 atoms, 48 k-points, bands at 20 k-points): 17 s on 4 vCPUs (Intel Xeon).", "Together these used 7.1 vCPU-minutes."]}}